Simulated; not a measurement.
{"formula": "Sr2Ru7B8", "space_group": "P4_2/m", "property": "relaxed structure and formation energy", "method": {"name": "r²SCAN", "program": "dft", "known_error": "On alloys and other crystals with few anions or none in our tests, it missed measured formation enthalpies by 0.05 eV per atom and volumes by 1.5% on average. Its competing phases and elements may have used one too. Put on one zero, their energies agreed within 0.13 meV per atom in nine of ten, but about one magnetic run in fifty ended in another state."}, "notes": ["A learned potential took the relaxation's first steps, and DFT finished it. No distortion of lower symmetry was looked for, except any that an order of spins or orbitals brings, so the crystal may be unstable against one.", "The hull is built from a list of measured and predicted phases of these elements, in the same method. Most of those were relaxed by a learned potential and then loosely by DFT, which in a few left the potential's cell as it was.", "In our tests the cohesive energies of 22 transition metals missed by 0.4 eV per atom on average, and a compound carries its elements' errors in proportion.", "The states at the Fermi level are averaged over about 0.1 eV.", "A label such as Ru1 counts that element's sites, in the structure's order.", "Our list of phases has no other structure of this formula, so none was compared."], "structure": {"cell": {"a": 6.437, "c": 10.168}, "sites": [["Sr", "4j", 0.1091, 0.268, 0], ["Ru", "2e", 0, 0, 0.25], ["Ru", "4j", 0.4064, 0.7133, 0], ["Ru", "8k", 0.2062, 0.6049, 0.2565], ["B", "4h", 0.5, 0.5, 0.1587], ["B", "4i", 0, 0.5, 0.4115], ["B", "8k", 0.1029, 0.276, 0.3297]], "relaxed_in": "r²SCAN", "before_relaxation": {"source": "a measured one from the Crystallography Open Database", "space_group": "P4_2/m", "cell": {"a": 6.444, "c": 10.156}, "sites": [["Sr", "4j", 0.1095, 0.2682, 0], ["Ru", "2e", 0, 0, 0.25], ["Ru", "4j", 0.4059, 0.7119, 0], ["Ru", "8k", 0.2055, 0.6051, 0.2557], ["B", "4h", 0.5, 0.5, 0.1582], ["B", "4i", 0, 0.5, 0.4113], ["B", "8k", 0.102, 0.2736, 0.3307]]}}, "values": {"formation_energy_eV_per_atom": -0.43, "energy_above_hull_meV_per_atom": 0, "cohesive_energy_eV_per_atom": 6.15, "band_gap_eV": 0.0, "states_at_fermi_level_per_eV_per_atom": 0.28, "unenhanced_sommerfeld_coefficient_mJ_per_K2_per_mol_of_atoms": 0.67, "density_g_per_cm3": 7.64, "volume_Å3_per_atom": 12.39, "magnetic_order": "none", "dimensions_of_bonding": 3, "is_polar": false, "nearest_neighbours_Å": {"B–B": 1.79, "Ru–B": 2.06, "Sr–Ru": 3.11}, "neighbours": {"Sr": "11 Ru at 3.11 to 3.45 Å, 10 B at 3.14 to 3.35 Å and 2 Sr at 3.30 and 3.73 Å", "Ru1": "4 B at 2.06 Å, 4 Ru at 2.87 Å and 4 Sr at 3.15 Å", "Ru2": "6 B (2 at 2.14, 2 at 2.20 and 2 at 2.26 Å), 5 Ru (2 at 2.83, 2 at 2.99 and 1 at 3.00 Å) and 3 Sr (1 at 3.12, 1 at 3.32 and 1 at 3.45 Å)", "Ru3": "6 B at 2.12 to 2.34 Å, 6 Ru at 2.83 to 2.99 Å and 3 Sr (1 at 3.11, 1 at 3.40 and 1 at 3.45 Å)", "B1": "1 B at 1.86 Å, 6 Ru (2 at 2.19, 2 at 2.20 and 2 at 2.24 Å) and 2 Sr at 3.34 Å", "B2": "3 B (2 at 1.79 and 1 at 1.80 Å), 4 Ru (2 at 2.14 and 2 at 2.17 Å) and 2 Sr at 3.18 Å", "B3": "1 B at 1.79 Å, 5 Ru at 2.06 to 2.34 Å and 3 Sr (1 at 3.14, 1 at 3.20 and 1 at 3.35 Å)"}, "lowest_mixture_of_other_formulas": [{"formula": "SrRu2B2", "space_group": "I4/mmm", "share_of_atoms": 0.539, "formation_energy_eV_per_atom": -0.405, "structure_is_from": "Alexandria"}, {"formula": "RuB", "space_group": "P-6m2", "share_of_atoms": 0.392, "formation_energy_eV_per_atom": -0.356, "structure_is_by_analogy": true}, {"formula": "SrB6", "space_group": "Pm-3m", "share_of_atoms": 0.069, "formation_energy_eV_per_atom": -0.527, "structure_is_from": "the Materials Project"}], "energy_above_that_mixture_meV_per_atom": -36}, "measured": ["Measured at an unlisted temperature: a = 6.444 Å and c = 10.156 Å (Jung and Diessenbacher, Zeitschrift für anorganische und allgemeine Chemie, 1991; COD 1511700). The relaxed volume is 0.1% smaller. In the measured cell, the relaxed fractional coordinates put every atom within 0.02 Å of its measured place.", "Measured: volume 12.40 Å³/atom (diffraction)."], "notes_on_the_results": {"notes": ["The formation energy is relative to fcc Sr (ferromagnetic in r²SCAN, unlike the real metal; the moments lower it by about 8 meV per atom), hcp Ru and α-rhombohedral B.", "The relaxed crystal is itself among the listed phases, one from the Materials Project, and the Materials Project or the COD lists a sample in its space group.", "No lower state came from starting with parallel spins."]}, "run_times": {"relaxation_and_ground_state": ["The learned potential PET-MAD, first guess at the structure, which DFT may not use (34 atoms): 13 s on 4 vCPUs (Intel Xeon).", "r²SCAN single point, 5 runs (34 atoms): from 10 s (72 k-points, light settings) to 21 s (72 k-points, spin-polarised, light settings) on 16 vCPUs (AMD EPYC), summing to 83 s.", "r²SCAN relaxation (34 atoms, 96 k-points, 5 steps): 19 s on 16 vCPUs (AMD EPYC).", "r²SCAN single point with band energies (34 atoms, 100 k-points, bands at 95 k-points): 20 s on 16 vCPUs (AMD EPYC).", "Together these used 33 vCPU-minutes."]}}